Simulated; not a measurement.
{"material": "amorphous Nd₀.₆Sc₀.₄O₁.₅ on 4H-SiC", "family": "amorphous insulators on GaN and silicon carbide", "design": {"channel": "4H-SiC", "host": "Nd", "guest": "Sc", "share": 0.4, "nitrogen": 0}, "what": "one periodic stack of amorphous Nd₀.₆Sc₀.₄O₁.₅ and 4H-SiC(0001), with two interfaces", "formula": "Nd23Sc15C120H24O69Si120", "method": "Quenched from the melt with the learned potential PET-MAD, and partly relaxed in r²SCAN (our DFT code) with the channel's inner planes held. The barriers use this stack's line-up, HSE06 edges for the channel, and dielectric-dependent PBE0 edges for the vibrating glass. The channel is two mirrored halves, whose backs are capped with hydrogen and face each other across a gap.", "check_against_measurements": {"summary": "Barriers for holes were compared with 18 photoemission values from three groups, mostly of simple oxides on GaN. A change of insulator within one group's values was 0.63 eV off, against 1.03 eV for predicting no change, but among the metal oxides alone it was hardly better than predicting no change. Barriers for electrons failed the same check (1.6 eV off, no better than no change), and oxynitrides, the interface's own dipole and the other properties are unchecked.", "properties": {"barrier for holes": {"bar": "missed, with an error in a change of 0.63 eV, where 0.5 was allowed and predicting no change gives 1.03", "least_change_taken_as_resolved": "0.65 eV"}}, "failed": {"barrier for electrons": "an error in a change of 1.63 eV, against a bar of 0.50 and 1.60 for predicting no change"}}, "known_limit": "Against 12 measured cases on GaN and SiC, ten of this method's conduction edges were within about 0.8 eV, as often high as low. MgO's was about 3 eV too low, and that of an oxide of Al and Ti 1.5 eV too high. So a change in the barrier for electrons between insulators was no better than predicting none. Where our DFT code holds a lanthanide's 4f shell in the core, it uses pslibrary's PAW files with an added f projector. That projector was set by agreement with VASP, so a repeat in VASP isn't wholly independent.", "caveats": ["The learned potential treated Nd as La. DFT has Nd with its 4f shell in the core, so the edges leave out any 4f levels.", "By our own rule, a cell is partly crystallised if its cations' strongest Bragg peak is over half a perfect crystal's. Glassy ones have 0.15 to 0.4 of it, and some lie between.", "The hybrid's gaps of these glasses can miss those of real films by about 2 eV either way. Silica's is 9.9 eV against a measured 8.9 (Afanas'ev and Stesmans, 2000), and MgO's barriers on GaN are 2.3 eV for holes and 0.1 for electrons, against a measured 1.2 and 2.8 (Supardan and colleagues, 2019)."], "quench_ps": 13.8, "partly_crystallised": false, "strongest_bragg_peak_of_the_cations": 0.333, "barriers_ev": {"electrons": 0.597, "holes": 1.576}, "r2scan_gap_at_one_k_point_ev": 1.832, "largest_force_left_ev_angstrom": 0.105, "structure_from_learned_potential": {"lattice_angstrom": [[9.228, 5.328, 0.0], [-9.228, 5.328, 0.0], [0.0, 0.0, 46.26]], "sites_fractional": [["Si", 0.0012, 0.5013, 0.595], ["Si", 0.1647, 0.832, 0.5928], ["Si", 0.0004, 0.0005, 0.5914], ["Si", 0.1655, 0.3302, 0.5917], ["Si", 0.334, 0.6712, 0.5907], ["Si", 0.3322, 0.1647, 0.5943], ["Si", 0.5044, 0.4987, 0.5908], ["Si", 0.6676, 0.8349, 0.5908], ["Si", 0.5, 0.0012, 0.5925], ["Si", 0.6669, 0.3371, 0.5938], ["Si", 0.832, 0.6666, 0.5921], ["Si", 0.8344, 0.1729, 0.5923], ["C", 0.1657, 0.6671, 0.5791], ["C", 0.3323, 0.9992, 0.5795], ["C", 0.1676, 0.1654, 0.5788], ["C", 0.3347, 0.5011, 0.5794], ["C", 0.5015, 0.836, 0.5782], ["C", 0.4983, 0.3301, 0.5789], ["C", 0.6673, 0.6678, 0.5781], ["C", 0.8346, 0.0035, 0.5788], ["C", 0.666, 0.169, 0.5795], ["C", 0.8347, 0.5012, 0.5796], ["C", 0.9994, 0.8332, 0.5789], ["C", 0.0016, 0.3361, 0.5791], ["Si", 0.1658, 0.6665, 0.5381], ["Si", 0.3331, 0.0001, 0.5383], ["Si", 0.1671, 0.1663, 0.538], ["Si", 0.3333, 0.5, 0.538], ["Si", 0.5001, 0.8341, 0.5375], ["Si", 0.4995, 0.3321, 0.5381], ["Si", 0.6669, 0.6667, 0.5375], ["Si", 0.8337, 0.001, 0.5378], ["Si", 0.6664, 0.1674, 0.5383], ["Si", 0.8337, 0.5, 0.5385], ["Si", 0.0001, 0.8331, 0.5379], ["Si", 0.0001, 0.3341, 0.5382], ["C", 0.1667, 0.5, 0.5245], ["C", 0.3333, 0.8333, 0.5245], ["C", 0.1667, 1.0, 0.5245], ["C", 0.3333, 0.3333, 0.5245], ["C", 0.5, 0.6667, 0.5245], ["C", 0.5, 0.1667, 0.5245], ["C", 0.6667, 0.5, 0.5245], ["C", 0.8333, 0.8333, 0.5245], ["C", 0.6667, 1.0, 0.5245], ["C", 0.8333, 0.3333, 0.5245], ["C", 0.0, 0.6667, 0.5245], ["C", 0.0, 0.1667, 0.5245], ["Si", 0.1667, 0.5, 0.4835], ["Si", 0.3333, 0.8333, 0.4835], ["Si", 0.1667, 1.0, 0.4835], ["Si", 0.3333, 0.3333, 0.4835], ["Si", 0.5, 0.6667, 0.4835], ["Si", 0.5, 0.1667, 0.4835], ["Si", 0.6667, 0.5, 0.4835], ["Si", 0.8333, 0.8333, 0.4835], ["Si", 0.6667, 1.0, 0.4835], ["Si", 0.8333, 0.3333, 0.4835], ["Si", 0.0, 0.6667, 0.4835], ["Si", 0.0, 0.1667, 0.4835], ["C", 0.1667, 0.6667, 0.4699], ["C", 0.3333, 0.0, 0.4699], ["C", 0.1667, 0.1667, 0.4699], ["C", 0.3333, 0.5, 0.4699], ["C", 0.5, 0.8333, 0.4699], ["C", 0.5, 0.3333, 0.4699], ["C", 0.6667, 0.6667, 0.4699], ["C", 0.8333, 0.0, 0.4699], ["C", 0.6667, 0.1667, 0.4699], ["C", 0.8333, 0.5, 0.4699], ["C", 0.0, 0.8333, 0.4699], ["C", 0.0, 0.3333, 0.4699], ["Si", 0.1667, 0.6667, 0.4291], ["Si", 0.3333, 0.0, 0.4291], ["Si", 0.1667, 0.1667, 0.4291], ["Si", 0.3333, 0.5, 0.4291], ["Si", 0.5, 0.8333, 0.4291], ["Si", 0.5, 0.3333, 0.4291], ["Si", 0.6667, 0.6667, 0.4291], ["Si", 0.8333, 0.0, 0.4291], ["Si", 0.6667, 0.1667, 0.4291], ["Si", 0.8333, 0.5, 0.4291], ["Si", 0.0, 0.8333, 0.4291], ["Si", 0.0, 0.3333, 0.4291], ["C", 1.0, 0.5, 0.4156], ["C", 0.1667, 0.8333, 0.4156], ["C", 0.0, 0.0, 0.4156], ["C", 0.1667, 0.3333, 0.4156], ["C", 0.3333, 0.6667, 0.4156], ["C", 0.3333, 0.1667, 0.4156], ["C", 0.5, 0.5, 0.4156], ["C", 0.6667, 0.8333, 0.4156], ["C", 0.5, 1.0, 0.4156], ["C", 0.6667, 0.3333, 0.4156], ["C", 0.8333, 0.6667, 0.4156], ["C", 0.8333, 0.1667, 0.4156], ["Si", 1.0, 0.5, 0.3747], ["Si", 0.1667, 0.8333, 0.3747], ["Si", 0.0, 0.0, 0.3747], ["Si", 0.1667, 0.3333, 0.3747], ["Si", 0.3333, 0.6667, 0.3747], ["Si", 0.3333, 0.1667, 0.3747], ["Si", 0.5, 0.5, 0.3747], ["Si", 0.6667, 0.8333, 0.3747], ["Si", 0.5, 1.0, 0.3747], ["Si", 0.6667, 0.3333, 0.3747], ["Si", 0.8333, 0.6667, 0.3747], ["Si", 0.8333, 0.1667, 0.3747], ["C", 0.1667, 0.6667, 0.3611], ["C", 0.3333, 0.0, 0.3611], ["C", 0.1667, 0.1667, 0.3611], ["C", 0.3333, 0.5, 0.3611], ["C", 0.5, 0.8333, 0.3611], ["C", 0.5, 0.3333, 0.3611], ["C", 0.6667, 0.6667, 0.3611], ["C", 0.8333, 0.0, 0.3611], ["C", 0.6667, 0.1667, 0.3611], ["C", 0.8333, 0.5, 0.3611], ["C", 0.0, 0.8333, 0.3611], ["C", 0.0, 0.3333, 0.3611], ["H", 0.1667, 0.6667, 0.3379], ["H", 0.3333, 0.0, 0.3379], ["H", 0.1667, 0.1667, 0.3379], ["H", 0.3333, 0.5, 0.3379], ["H", 0.5, 0.8333, 0.3379], ["H", 0.5, 0.3333, 0.3379], ["H", 0.6667, 0.6667, 0.3379], ["H", 0.8333, 0.0, 0.3379], ["H", 0.6667, 0.1667, 0.3379], ["H", 0.8333, 0.5, 0.3379], ["H", 0.0, 0.8333, 0.3379], ["H", 0.0, 0.3333, 0.3379], ["Si", 0.0035, 0.5009, 0.998], ["Si", 0.1683, 0.8315, 0.9993], ["Si", 0.0008, 0.0002, 0.0007], ["Si", 0.1691, 0.335, 0.0002], ["Si", 0.3394, 0.6712, 0.9992], ["Si", 0.3329, 0.1668, 0.9972], ["Si", 0.5006, 0.5008, 0.0041], ["Si", 0.6683, 0.8344, 0.9979], ["Si", 0.5062, 0.0054, 0.9986], ["Si", 0.6713, 0.3356, 0.9997], ["Si", 0.8365, 0.6681, 0.9999], ["Si", 0.8376, 0.1664, 0.9994], ["C", 0.1693, 0.6661, 0.013], ["C", 0.3355, 0.0017, 0.0121], ["C", 0.1691, 0.1676, 0.0131], ["C", 0.3345, 0.5023, 0.0142], ["C", 0.5048, 0.8374, 0.0127], ["C", 0.5005, 0.3311, 0.0131], ["C", 0.6699, 0.6694, 0.0135], ["C", 0.8334, 0.9983, 0.0136], ["C", 0.671, 0.1695, 0.0134], ["C", 0.8372, 0.5021, 0.013], ["C", 0.0023, 0.8334, 0.0136], ["C", 0.0025, 0.3352, 0.0132], ["Si", 0.1669, 0.6664, 0.0539], ["Si", 0.3337, 0.0005, 0.0535], ["Si", 0.1673, 0.1666, 0.0541], ["Si", 0.3333, 0.5005, 0.0548], ["Si", 0.5011, 0.8345, 0.0538], ["Si", 0.4996, 0.3324, 0.0544], ["Si", 0.6672, 0.6675, 0.0546], ["Si", 0.8327, 0.9995, 0.0542], ["Si", 0.6674, 0.167, 0.0541], ["Si", 0.8345, 0.5003, 0.0541], ["Si", 0.0005, 0.8332, 0.0543], ["Si", 0.0002, 0.3339, 0.054], ["C", 0.1667, 0.5, 0.0679], ["C", 0.3333, 0.8333, 0.0679], ["C", 0.1667, 1.0, 0.0679], ["C", 0.3333, 0.3333, 0.0679], ["C", 0.5, 0.6667, 0.0679], ["C", 0.5, 0.1667, 0.0679], ["C", 0.6667, 0.5, 0.0679], ["C", 0.8333, 0.8333, 0.0679], ["C", 0.6667, 1.0, 0.0679], ["C", 0.8333, 0.3333, 0.0679], ["C", 0.0, 0.6667, 0.0679], ["C", 0.0, 0.1667, 0.0679], ["Si", 0.1667, 0.5, 0.1089], ["Si", 0.3333, 0.8333, 0.1089], ["Si", 0.1667, 1.0, 0.1089], ["Si", 0.3333, 0.3333, 0.1089], ["Si", 0.5, 0.6667, 0.1089], ["Si", 0.5, 0.1667, 0.1089], ["Si", 0.6667, 0.5, 0.1089], ["Si", 0.8333, 0.8333, 0.1089], ["Si", 0.6667, 1.0, 0.1089], ["Si", 0.8333, 0.3333, 0.1089], ["Si", 0.0, 0.6667, 0.1089], ["Si", 0.0, 0.1667, 0.1089], ["C", 0.1667, 0.6667, 0.1225], ["C", 0.3333, 0.0, 0.1225], ["C", 0.1667, 0.1667, 0.1225], ["C", 0.3333, 0.5, 0.1225], ["C", 0.5, 0.8333, 0.1225], ["C", 0.5, 0.3333, 0.1225], ["C", 0.6667, 0.6667, 0.1225], ["C", 0.8333, 0.0, 0.1225], ["C", 0.6667, 0.1667, 0.1225], ["C", 0.8333, 0.5, 0.1225], ["C", 0.0, 0.8333, 0.1225], ["C", 0.0, 0.3333, 0.1225], ["Si", 0.1667, 0.6667, 0.1633], ["Si", 0.3333, 0.0, 0.1633], ["Si", 0.1667, 0.1667, 0.1633], ["Si", 0.3333, 0.5, 0.1633], ["Si", 0.5, 0.8333, 0.1633], ["Si", 0.5, 0.3333, 0.1633], ["Si", 0.6667, 0.6667, 0.1633], ["Si", 0.8333, 0.0, 0.1633], ["Si", 0.6667, 0.1667, 0.1633], ["Si", 0.8333, 0.5, 0.1633], ["Si", 0.0, 0.8333, 0.1633], ["Si", 0.0, 0.3333, 0.1633], ["C", 1.0, 0.5, 0.1768], ["C", 0.1667, 0.8333, 0.1768], ["C", 0.0, 0.0, 0.1768], ["C", 0.1667, 0.3333, 0.1768], ["C", 0.3333, 0.6667, 0.1768], ["C", 0.3333, 0.1667, 0.1768], ["C", 0.5, 0.5, 0.1768], ["C", 0.6667, 0.8333, 0.1768], ["C", 0.5, 1.0, 0.1768], ["C", 0.6667, 0.3333, 0.1768], ["C", 0.8333, 0.6667, 0.1768], ["C", 0.8333, 0.1667, 0.1768], ["Si", 1.0, 0.5, 0.2177], ["Si", 0.1667, 0.8333, 0.2177], ["Si", 0.0, 0.0, 0.2177], ["Si", 0.1667, 0.3333, 0.2177], ["Si", 0.3333, 0.6667, 0.2177], ["Si", 0.3333, 0.1667, 0.2177], ["Si", 0.5, 0.5, 0.2177], ["Si", 0.6667, 0.8333, 0.2177], ["Si", 0.5, 1.0, 0.2177], ["Si", 0.6667, 0.3333, 0.2177], ["Si", 0.8333, 0.6667, 0.2177], ["Si", 0.8333, 0.1667, 0.2177], ["C", 0.1667, 0.6667, 0.2313], ["C", 0.3333, 0.0, 0.2313], ["C", 0.1667, 0.1667, 0.2313], ["C", 0.3333, 0.5, 0.2313], ["C", 0.5, 0.8333, 0.2313], ["C", 0.5, 0.3333, 0.2313], ["C", 0.6667, 0.6667, 0.2313], ["C", 0.8333, 0.0, 0.2313], ["C", 0.6667, 0.1667, 0.2313], ["C", 0.8333, 0.5, 0.2313], ["C", 0.0, 0.8333, 0.2313], ["C", 0.0, 0.3333, 0.2313], ["H", 0.1667, 0.6667, 0.2545], ["H", 0.3333, 0.0, 0.2545], ["H", 0.1667, 0.1667, 0.2545], ["H", 0.3333, 0.5, 0.2545], ["H", 0.5, 0.8333, 0.2545], ["H", 0.5, 0.3333, 0.2545], ["H", 0.6667, 0.6667, 0.2545], ["H", 0.8333, 0.0, 0.2545], ["H", 0.6667, 0.1667, 0.2545], ["H", 0.8333, 0.5, 0.2545], ["H", 0.0, 0.8333, 0.2545], ["H", 0.0, 0.3333, 0.2545], ["Nd", 0.9497, 0.2302, 0.865], ["Sc", 0.3468, 0.5097, 0.6429], ["O", 0.6029, 0.5949, 0.8005], ["O", 0.3241, 0.1511, 0.6297], ["O", 0.5563, 0.1688, 0.8011], ["Nd", 0.6982, 0.2509, 0.6693], ["O", 0.2993, 0.9471, 0.8458], ["O", 0.1642, 0.8219, 0.9641], ["O", 0.6768, 0.9698, 0.8529], ["Nd", 0.1902, 0.3345, 0.7636], ["O", 0.5077, 0.3359, 0.8438], ["O", 0.8561, 0.8487, 0.8254], ["O", 0.3663, 0.2663, 0.7801], ["Sc", 0.8744, 0.9553, 0.7848], ["Sc", 0.8277, 0.0167, 0.6484], ["O", 0.8254, 0.6737, 0.6275], ["O", 0.9138, 0.1332, 0.7638], ["O", 0.6118, 0.3435, 0.9063], ["O", 0.1369, 0.1657, 0.873], ["O", 0.5209, 0.6541, 0.6714], ["O", 0.6478, 0.8725, 0.79], ["O", 0.6709, 0.8433, 0.6264], ["O", 0.6671, 0.3484, 0.6287], ["Nd", 0.7645, 0.984, 0.7226], ["O", 0.5216, 0.803, 0.7288], ["O", 0.8426, 0.1626, 0.9648], ["O", 0.0054, 0.5049, 0.9624], ["O", 0.1547, 0.8297, 0.6286], ["Sc", 0.6427, 0.7885, 0.8285], ["Nd", 0.0059, 0.9147, 0.8691], ["Sc", 0.448, 0.9528, 0.7172], ["Nd", 0.2093, 0.5213, 0.9298], ["O", 0.516, 0.018, 0.9634], ["Nd", 0.9956, 0.6689, 0.9268], ["O", 0.2105, 0.1961, 0.7217], ["Sc", 0.5297, 0.6762, 0.7681], ["O", 0.3121, 0.9711, 0.7435], ["O", 0.1765, 0.3265, 0.6269], ["Nd", 0.105, 0.5852, 0.6767], ["O", 0.2144, 0.6085, 0.7222], ["Nd", 0.7772, 0.2616, 0.7735], ["O", 0.5039, 0.6684, 0.8609], ["Nd", 0.4623, 0.2771, 0.7306], ["O", 0.781, 0.2968, 0.8699], ["O", 0.4359, 0.496, 0.7373], ["Nd", 0.3446, 0.4079, 0.8618], ["O", 0.6736, 0.8236, 0.9623], ["Nd", 0.1895, 0.6898, 0.8503], ["O", 0.8622, 0.701, 0.6846], ["Nd", 0.5505, 0.1119, 0.8531], ["Sc", 0.8141, 0.5436, 0.7182], ["O", 0.8363, 0.1803, 0.6279], ["O", 0.9862, 0.6791, 0.8691], ["O", 0.9401, 0.026, 0.6838], ["O", 0.3245, 0.596, 0.7792], ["Nd", 0.7412, 0.2254, 0.9295], ["Nd", 0.2938, 0.0071, 0.7952], ["Sc", 0.8409, 0.8465, 0.9392], ["Nd", 0.3384, 0.9745, 0.9307], ["O", 0.493, 0.9917, 0.6282], ["O", 0.9943, 0.6779, 0.7426], ["Nd", 0.0706, 0.9199, 0.7287], ["Sc", 0.6657, 0.5752, 0.6605], ["O", 0.3519, 0.4214, 0.9116], ["O", 0.2307, 0.729, 0.9053], ["O", 0.5121, 0.496, 0.6264], ["O", 0.8519, 0.975, 0.9041], ["O", 0.1529, 0.4493, 0.8529], ["O", 0.9955, 0.9965, 0.9655], ["Sc", 0.5087, 0.834, 0.6545], ["O", 0.7531, 0.6694, 0.9093], ["O", 0.0086, 0.5042, 0.6298], ["O", 0.6715, 0.3446, 0.9645], ["O", 0.0237, 0.4266, 0.7715], ["O", 0.645, 0.1183, 0.7315], ["O", 0.6969, 0.43, 0.7545], ["Sc", 0.3912, 0.6053, 0.7093], ["O", 0.8863, 0.431, 0.6973], ["Sc", 0.9891, 0.8317, 0.6527], ["O", 0.0754, 0.9119, 0.9161], ["Nd", 0.7409, 0.4889, 0.8664], ["O", 0.6242, 0.4298, 0.6909], ["O", 0.9988, 0.3026, 0.9111], ["Nd", 0.5647, 0.4656, 0.9385], ["O", 0.5452, 0.0235, 0.9019], ["O", 0.3323, 0.1723, 0.9614], ["O", 0.0737, 0.9766, 0.7793], ["O", 0.1558, 0.9556, 0.6787], ["Nd", 0.1759, 0.1932, 0.6719], ["Nd", 0.5994, 0.8433, 0.8973], ["O", 0.6716, 0.0012, 0.6755], ["Sc", 0.3318, 0.9914, 0.6556], ["O", 0.3417, 0.6782, 0.6267], ["Nd", 0.8852, 0.6676, 0.7896], ["O", 0.9938, 0.9971, 0.6275], ["O", 0.1361, 0.7356, 0.7995], ["O", 0.7793, 0.4601, 0.8144], ["O", 0.3499, 0.6706, 0.9645], ["O", 0.833, 0.6721, 0.9643], ["O", 0.3501, 0.8259, 0.6789], ["Nd", 0.1182, 0.1701, 0.9288], ["O", 0.2375, 0.4502, 0.6794], ["Sc", 0.1608, 0.6289, 0.7636], ["Sc", 0.5621, 0.3774, 0.8021], ["O", 0.4583, 0.1165, 0.6884], ["O", 0.8157, 0.8206, 0.7505], ["O", 0.1789, 0.3426, 0.9653]]}, "structure_after_r2scan": {"lattice_angstrom": [[9.228, 5.328, 0.0], [-9.228, 5.328, 0.0], [0.0, 0.0, 46.26]], "sites_fractional": [["Si", 0.001, 0.4997, 0.5955], ["Si", 0.1635, 0.8295, 0.5928], ["Si", 0.9986, 0.9983, 0.5922], ["Si", 0.1627, 0.3263, 0.5921], ["Si", 0.3322, 0.6684, 0.5911], ["Si", 0.3303, 0.1622, 0.5948], ["Si", 0.5034, 0.4961, 0.5906], ["Si", 0.6656, 0.8325, 0.5913], ["Si", 0.4981, 0.9985, 0.5931], ["Si", 0.6661, 0.3359, 0.5945], ["Si", 0.8301, 0.6643, 0.5919], ["Si", 0.8323, 0.1708, 0.5931], ["C", 0.1648, 0.6651, 0.5792], ["C", 0.3313, 0.9976, 0.5798], ["C", 0.1658, 0.1626, 0.5791], ["C", 0.3328, 0.4982, 0.5796], ["C", 0.4997, 0.8338, 0.5785], ["C", 0.4973, 0.3276, 0.5791], ["C", 0.6658, 0.6662, 0.578], ["C", 0.833, 0.0017, 0.5793], ["C", 0.6645, 0.1672, 0.5802], ["C", 0.834, 0.4992, 0.5799], ["C", 0.9981, 0.8317, 0.5791], ["C", 0.9997, 0.3336, 0.5796], ["Si", 0.1657, 0.6662, 0.5383], ["Si", 0.333, 0.9998, 0.5385], ["Si", 0.1667, 0.1656, 0.5382], ["Si", 0.333, 0.4995, 0.5381], ["Si", 0.4999, 0.8338, 0.5378], ["Si", 0.4993, 0.3313, 0.5383], ["Si", 0.6666, 0.6666, 0.5375], ["Si", 0.8336, 0.0008, 0.5382], ["Si", 0.6661, 0.1671, 0.5387], ["Si", 0.8337, 0.4995, 0.5387], ["Si", 0.9999, 0.833, 0.5381], ["Si", 0.9996, 0.3336, 0.5385], ["C", 0.1667, 0.5, 0.5245], ["C", 0.3333, 0.8333, 0.5245], ["C", 0.1667, 1.0, 0.5245], ["C", 0.3333, 0.3333, 0.5245], ["C", 0.5, 0.6667, 0.5245], ["C", 0.5, 0.1667, 0.5245], ["C", 0.6667, 0.5, 0.5245], ["C", 0.8333, 0.8333, 0.5245], ["C", 0.6667, 1.0, 0.5245], ["C", 0.8333, 0.3333, 0.5245], ["C", 0.0, 0.6667, 0.5245], ["C", 0.0, 0.1667, 0.5245], ["Si", 0.1667, 0.5, 0.4835], ["Si", 0.3333, 0.8333, 0.4835], ["Si", 0.1667, 1.0, 0.4835], ["Si", 0.3333, 0.3333, 0.4835], ["Si", 0.5, 0.6667, 0.4835], ["Si", 0.5, 0.1667, 0.4835], ["Si", 0.6667, 0.5, 0.4835], ["Si", 0.8333, 0.8333, 0.4835], ["Si", 0.6667, 1.0, 0.4835], ["Si", 0.8333, 0.3333, 0.4835], ["Si", 0.0, 0.6667, 0.4835], ["Si", 0.0, 0.1667, 0.4835], ["C", 0.1667, 0.6667, 0.4699], ["C", 0.3333, 0.0, 0.4699], ["C", 0.1667, 0.1667, 0.4699], ["C", 0.3333, 0.5, 0.4699], ["C", 0.5, 0.8333, 0.4699], ["C", 0.5, 0.3333, 0.4699], ["C", 0.6667, 0.6667, 0.4699], ["C", 0.8333, 0.0, 0.4699], ["C", 0.6667, 0.1667, 0.4699], ["C", 0.8333, 0.5, 0.4699], ["C", 0.0, 0.8333, 0.4699], ["C", 0.0, 0.3333, 0.4699], ["Si", 0.1667, 0.6667, 0.4291], ["Si", 0.3333, 0.0, 0.4291], ["Si", 0.1667, 0.1667, 0.4291], ["Si", 0.3333, 0.5, 0.4291], ["Si", 0.5, 0.8333, 0.4291], ["Si", 0.5, 0.3333, 0.4291], ["Si", 0.6667, 0.6667, 0.4291], ["Si", 0.8333, 0.0, 0.4291], ["Si", 0.6667, 0.1667, 0.4291], ["Si", 0.8333, 0.5, 0.4291], ["Si", 0.0, 0.8333, 0.4291], ["Si", 0.0, 0.3333, 0.4291], ["C", 1.0, 0.5, 0.4156], ["C", 0.1667, 0.8333, 0.4156], ["C", 0.0, 0.0, 0.4156], ["C", 0.1667, 0.3333, 0.4156], ["C", 0.3333, 0.6667, 0.4156], ["C", 0.3333, 0.1667, 0.4156], ["C", 0.5, 0.5, 0.4156], ["C", 0.6667, 0.8333, 0.4156], ["C", 0.5, 1.0, 0.4156], ["C", 0.6667, 0.3333, 0.4156], ["C", 0.8333, 0.6667, 0.4156], ["C", 0.8333, 0.1667, 0.4156], ["Si", 1.0, 0.5, 0.3747], ["Si", 0.1667, 0.8333, 0.3747], ["Si", 0.0, 0.0, 0.3747], ["Si", 0.1667, 0.3333, 0.3747], ["Si", 0.3333, 0.6667, 0.3747], ["Si", 0.3333, 0.1667, 0.3747], ["Si", 0.5, 0.5, 0.3747], ["Si", 0.6667, 0.8333, 0.3747], ["Si", 0.5, 1.0, 0.3747], ["Si", 0.6667, 0.3333, 0.3747], ["Si", 0.8333, 0.6667, 0.3747], ["Si", 0.8333, 0.1667, 0.3747], ["C", 0.1667, 0.6667, 0.3611], ["C", 0.3333, 0.0, 0.3611], ["C", 0.1667, 0.1667, 0.3611], ["C", 0.3333, 0.5, 0.3611], ["C", 0.5, 0.8333, 0.3611], ["C", 0.5, 0.3333, 0.3611], ["C", 0.6667, 0.6667, 0.3611], ["C", 0.8333, 0.0, 0.3611], ["C", 0.6667, 0.1667, 0.3611], ["C", 0.8333, 0.5, 0.3611], ["C", 0.0, 0.8333, 0.3611], ["C", 0.0, 0.3333, 0.3611], ["H", 0.1667, 0.6667, 0.3379], ["H", 0.3333, 0.0, 0.3379], ["H", 0.1667, 0.1667, 0.3379], ["H", 0.3333, 0.5, 0.3379], ["H", 0.5, 0.8333, 0.3379], ["H", 0.5, 0.3333, 0.3379], ["H", 0.6667, 0.6667, 0.3379], ["H", 0.8333, 0.0, 0.3379], ["H", 0.6667, 0.1667, 0.3379], ["H", 0.8333, 0.5, 0.3379], ["H", 0.0, 0.8333, 0.3379], ["H", 0.0, 0.3333, 0.3379], ["Si", 0.0034, 0.5014, 0.9973], ["Si", 0.1671, 0.8312, 0.9992], ["Si", 0.9991, 0.0004, 0.0006], ["Si", 0.1656, 0.3321, 0.9999], ["Si", 0.3376, 0.6714, 0.999], ["Si", 0.3289, 0.1636, 0.9965], ["Si", 0.4986, 0.5005, 0.0089], ["Si", 0.6652, 0.8349, 0.9986], ["Si", 0.504, 0.0052, 0.9984], ["Si", 0.6718, 0.3348, 0.9992], ["Si", 0.8362, 0.667, 0.9999], ["Si", 0.8344, 0.166, 0.9992], ["C", 0.1684, 0.666, 0.013], ["C", 0.3339, 0.0014, 0.012], ["C", 0.1678, 0.1667, 0.0131], ["C", 0.3322, 0.5011, 0.0141], ["C", 0.5022, 0.837, 0.0128], ["C", 0.4991, 0.3315, 0.0118], ["C", 0.6678, 0.668, 0.0134], ["C", 0.8319, 0.9982, 0.0136], ["C", 0.6686, 0.169, 0.0134], ["C", 0.8365, 0.5014, 0.0128], ["C", 0.0009, 0.8334, 0.0134], ["C", 0.0009, 0.3348, 0.0128], ["Si", 0.1668, 0.6665, 0.0537], ["Si", 0.3329, 0.0, 0.0533], ["Si", 0.1665, 0.1658, 0.0539], ["Si", 0.3321, 0.5003, 0.0553], ["Si", 0.5006, 0.835, 0.0537], ["Si", 0.4993, 0.3317, 0.0547], ["Si", 0.6676, 0.6679, 0.0552], ["Si", 0.8325, 0.9999, 0.0541], ["Si", 0.6674, 0.1671, 0.0539], ["Si", 0.8351, 0.5001, 0.0538], ["Si", 0.0006, 0.8331, 0.0541], ["Si", 0.9996, 0.3336, 0.0537], ["C", 0.1667, 0.5, 0.0679], ["C", 0.3333, 0.8333, 0.0679], ["C", 0.1667, 1.0, 0.0679], ["C", 0.3333, 0.3333, 0.0679], ["C", 0.5, 0.6667, 0.0679], ["C", 0.5, 0.1667, 0.0679], ["C", 0.6667, 0.5, 0.0679], ["C", 0.8333, 0.8333, 0.0679], ["C", 0.6667, 1.0, 0.0679], ["C", 0.8333, 0.3333, 0.0679], ["C", 0.0, 0.6667, 0.0679], ["C", 0.0, 0.1667, 0.0679], ["Si", 0.1667, 0.5, 0.1089], ["Si", 0.3333, 0.8333, 0.1089], ["Si", 0.1667, 1.0, 0.1089], ["Si", 0.3333, 0.3333, 0.1089], ["Si", 0.5, 0.6667, 0.1089], ["Si", 0.5, 0.1667, 0.1089], ["Si", 0.6667, 0.5, 0.1089], ["Si", 0.8333, 0.8333, 0.1089], ["Si", 0.6667, 1.0, 0.1089], ["Si", 0.8333, 0.3333, 0.1089], ["Si", 0.0, 0.6667, 0.1089], ["Si", 0.0, 0.1667, 0.1089], ["C", 0.1667, 0.6667, 0.1225], ["C", 0.3333, 0.0, 0.1225], ["C", 0.1667, 0.1667, 0.1225], ["C", 0.3333, 0.5, 0.1225], ["C", 0.5, 0.8333, 0.1225], ["C", 0.5, 0.3333, 0.1225], ["C", 0.6667, 0.6667, 0.1225], ["C", 0.8333, 0.0, 0.1225], ["C", 0.6667, 0.1667, 0.1225], ["C", 0.8333, 0.5, 0.1225], ["C", 0.0, 0.8333, 0.1225], ["C", 0.0, 0.3333, 0.1225], ["Si", 0.1667, 0.6667, 0.1633], ["Si", 0.3333, 0.0, 0.1633], ["Si", 0.1667, 0.1667, 0.1633], ["Si", 0.3333, 0.5, 0.1633], ["Si", 0.5, 0.8333, 0.1633], ["Si", 0.5, 0.3333, 0.1633], ["Si", 0.6667, 0.6667, 0.1633], ["Si", 0.8333, 0.0, 0.1633], ["Si", 0.6667, 0.1667, 0.1633], ["Si", 0.8333, 0.5, 0.1633], ["Si", 0.0, 0.8333, 0.1633], ["Si", 0.0, 0.3333, 0.1633], ["C", 1.0, 0.5, 0.1768], ["C", 0.1667, 0.8333, 0.1768], ["C", 0.0, 0.0, 0.1768], ["C", 0.1667, 0.3333, 0.1768], ["C", 0.3333, 0.6667, 0.1768], ["C", 0.3333, 0.1667, 0.1768], ["C", 0.5, 0.5, 0.1768], ["C", 0.6667, 0.8333, 0.1768], ["C", 0.5, 1.0, 0.1768], ["C", 0.6667, 0.3333, 0.1768], ["C", 0.8333, 0.6667, 0.1768], ["C", 0.8333, 0.1667, 0.1768], ["Si", 1.0, 0.5, 0.2177], ["Si", 0.1667, 0.8333, 0.2177], ["Si", 0.0, 0.0, 0.2177], ["Si", 0.1667, 0.3333, 0.2177], ["Si", 0.3333, 0.6667, 0.2177], ["Si", 0.3333, 0.1667, 0.2177], ["Si", 0.5, 0.5, 0.2177], ["Si", 0.6667, 0.8333, 0.2177], ["Si", 0.5, 1.0, 0.2177], ["Si", 0.6667, 0.3333, 0.2177], ["Si", 0.8333, 0.6667, 0.2177], ["Si", 0.8333, 0.1667, 0.2177], ["C", 0.1667, 0.6667, 0.2313], ["C", 0.3333, 0.0, 0.2313], ["C", 0.1667, 0.1667, 0.2313], ["C", 0.3333, 0.5, 0.2313], ["C", 0.5, 0.8333, 0.2313], ["C", 0.5, 0.3333, 0.2313], ["C", 0.6667, 0.6667, 0.2313], ["C", 0.8333, 0.0, 0.2313], ["C", 0.6667, 0.1667, 0.2313], ["C", 0.8333, 0.5, 0.2313], ["C", 0.0, 0.8333, 0.2313], ["C", 0.0, 0.3333, 0.2313], ["H", 0.1667, 0.6667, 0.2545], ["H", 0.3333, 0.0, 0.2545], ["H", 0.1667, 0.1667, 0.2545], ["H", 0.3333, 0.5, 0.2545], ["H", 0.5, 0.8333, 0.2545], ["H", 0.5, 0.3333, 0.2545], ["H", 0.6667, 0.6667, 0.2545], ["H", 0.8333, 0.0, 0.2545], ["H", 0.6667, 0.1667, 0.2545], ["H", 0.8333, 0.5, 0.2545], ["H", 0.0, 0.8333, 0.2545], ["H", 0.0, 0.3333, 0.2545], ["Nd", 0.9689, 0.2536, 0.8674], ["Sc", 0.3462, 0.5023, 0.6423], ["O", 0.6065, 0.5883, 0.7986], ["O", 0.3198, 0.1461, 0.6305], ["O", 0.5599, 0.1619, 0.801], ["Nd", 0.6897, 0.2386, 0.669], ["O", 0.3164, 0.9383, 0.8434], ["O", 0.1623, 0.822, 0.9641], ["O", 0.6717, 0.952, 0.8512], ["Nd", 0.1915, 0.3371, 0.7587], ["O", 0.5035, 0.3306, 0.8439], ["O", 0.8604, 0.8371, 0.8243], ["O", 0.3653, 0.257, 0.7789], ["Sc", 0.8812, 0.9546, 0.7836], ["Sc", 0.822, 0.0107, 0.6493], ["O", 0.8218, 0.6704, 0.6272], ["O", 0.913, 0.1271, 0.7611], ["O", 0.6218, 0.3536, 0.9065], ["O", 0.1311, 0.1626, 0.8733], ["O", 0.5192, 0.6449, 0.6711], ["O", 0.6539, 0.8631, 0.7886], ["O", 0.6665, 0.8394, 0.6269], ["O", 0.6661, 0.3489, 0.6296], ["Nd", 0.7609, 0.9758, 0.723], ["O", 0.5162, 0.7923, 0.7291], ["O", 0.8328, 0.1602, 0.9647], ["O", 0.008, 0.5093, 0.9616], ["O", 0.1538, 0.8263, 0.6286], ["Sc", 0.6475, 0.7706, 0.8266], ["Nd", 0.9826, 0.91, 0.8716], ["Sc", 0.4488, 0.9473, 0.7174], ["Nd", 0.2033, 0.5155, 0.9304], ["O", 0.5119, 0.0184, 0.9633], ["Nd", 0.9948, 0.6768, 0.9272], ["O", 0.2151, 0.1907, 0.72], ["Sc", 0.5241, 0.6666, 0.7675], ["O", 0.3122, 0.9638, 0.7441], ["O", 0.1722, 0.3199, 0.6273], ["Nd", 0.1031, 0.5599, 0.6774], ["O", 0.2, 0.5546, 0.7253], ["Nd", 0.772, 0.2544, 0.7718], ["O", 0.5359, 0.6489, 0.8618], ["Nd", 0.4593, 0.2688, 0.7302], ["O", 0.7778, 0.2905, 0.8697], ["O", 0.4396, 0.4882, 0.7367], ["Nd", 0.3506, 0.4046, 0.8649], ["O", 0.6674, 0.8191, 0.9633], ["Nd", 0.1741, 0.6925, 0.851], ["O", 0.861, 0.6867, 0.6841], ["Nd", 0.5597, 0.0978, 0.8511], ["Sc", 0.8146, 0.5308, 0.7171], ["O", 0.8299, 0.1747, 0.6289], ["O", 0.9756, 0.68, 0.8713], ["O", 0.9344, 0.0265, 0.6852], ["O", 0.3224, 0.5845, 0.78], ["Nd", 0.7315, 0.2169, 0.9287], ["Nd", 0.2944, 0.0019, 0.7943], ["Sc", 0.8347, 0.8488, 0.9406], ["Nd", 0.3356, 0.9606, 0.9302], ["O", 0.4897, 0.9867, 0.629], ["O", 0.9968, 0.668, 0.7419], ["Nd", 0.0738, 0.9147, 0.7289], ["Sc", 0.6641, 0.5584, 0.6594], ["O", 0.3514, 0.4159, 0.9139], ["O", 0.2205, 0.7222, 0.9068], ["O", 0.5116, 0.4917, 0.626], ["O", 0.85, 0.9739, 0.9047], ["O", 0.1708, 0.4684, 0.8587], ["O", 0.9946, 0.9994, 0.9654], ["Sc", 0.5025, 0.824, 0.655], ["O", 0.7532, 0.6781, 0.9105], ["O", 0.0118, 0.5041, 0.6304], ["O", 0.6699, 0.3421, 0.9641], ["O", 0.0185, 0.4137, 0.7751], ["O", 0.6434, 0.1112, 0.7319], ["O", 0.6992, 0.4196, 0.7537], ["Sc", 0.3907, 0.5948, 0.7088], ["O", 0.8824, 0.4126, 0.6963], ["Sc", 0.9865, 0.8207, 0.6524], ["O", 0.0874, 0.9225, 0.9158], ["Nd", 0.7378, 0.4816, 0.8648], ["O", 0.6218, 0.4156, 0.691], ["O", 0.9955, 0.2991, 0.9134], ["Nd", 0.575, 0.4684, 0.9381], ["O", 0.5441, 0.0157, 0.9014], ["O", 0.3273, 0.1671, 0.9607], ["O", 0.0755, 0.9686, 0.7789], ["O", 0.1502, 0.9491, 0.6789], ["Nd", 0.1673, 0.1807, 0.6706], ["Nd", 0.6068, 0.8378, 0.8945], ["O", 0.6629, 0.993, 0.6765], ["Sc", 0.3253, 0.9823, 0.6558], ["O", 0.3397, 0.6722, 0.627], ["Nd", 0.883, 0.662, 0.7879], ["O", 0.9905, 0.9925, 0.6286], ["O", 0.1265, 0.7256, 0.8005], ["O", 0.7774, 0.4591, 0.8145], ["O", 0.3479, 0.6657, 0.9645], ["O", 0.8286, 0.6707, 0.9644], ["O", 0.3379, 0.8054, 0.6805], ["Nd", 0.1272, 0.1684, 0.9292], ["O", 0.2368, 0.437, 0.6787], ["Sc", 0.1527, 0.6121, 0.7653], ["Sc", 0.5591, 0.369, 0.802], ["O", 0.4543, 0.1058, 0.6886], ["O", 0.828, 0.8229, 0.7487], ["O", 0.1778, 0.3398, 0.9652]]}, "definitions": "The barrier for holes is the channel's valence edge less the insulator's, and that for electrons is the insulator's conduction edge less the channel's. By our own rule, the glass's valence edge passes over one filled level for every 20 anions, which in oxides usually puts it 0.2 to 0.7 eV under the highest, and with nitrogen can put it further. Its conduction edge passes over up to as many empty levels that are spread over fewer than ten atoms.", "run_times": ["r²SCAN and HSE06 on the channel's crystal in our DFT code (8 atoms): 8 s on 16 vCPUs (Intel Xeon).", "melt, quench and vibrations of the glass with PET-MAD, 6 runs (100 atoms): 854 to 1,808 s each on 4 vCPUs (AMD EPYC, Intel Xeon).", "r²SCAN relaxation of the glass in our DFT code, 6 runs (100 atoms): 264 to 701 s each on 16 vCPUs (AMD EPYC, Intel Xeon).", "levels of the glass in our DFT code, once with HSE06 and twice with dielectric-dependent PBE0, 6 runs (100 atoms): 231 to 474 s each on 16 vCPUs (AMD EPYC, Intel Xeon).", "melt and quench of the insulator on the channel with PET-MAD, 10 runs (275 atoms): 754 to 4,986 s each on 16 vCPUs (AMD EPYC, Intel Xeon).", "r²SCAN relaxation of the stack in our DFT code, 10 runs (371 atoms): 276 to 831 s each on 16 vCPUs (AMD EPYC, Intel Xeon)."]}